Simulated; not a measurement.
{"formula": "Ni6PdPt", "space_group": "P4/mmm", "property": "relaxed structure and formation energy", "method": {"name": "r²SCAN", "program": "dft", "known_error": "On magnetic metals in our tests, it missed measured formation enthalpies by 0.08 eV per atom and volumes by 2% on average. Its competing phases and elements may have used any of our builds. Put on one zero, their energies agreed within 0.13 meV per atom in nine of ten, but about one magnetic run in fifty ended in another state."}, "notes": ["A learned potential took the relaxation's first steps, and DFT finished it. No distortion of lower symmetry was looked for, except any that an order of spins or orbitals brings, so the crystal may be unstable against one.", "The values with spin–orbit coupling rest on a further run, with no atom moved and the spins started along c. All the others leave it out.", "The hull is built from a list of measured and predicted phases of these elements, in the same method. Most of those were relaxed by a learned potential and then loosely by DFT, which in a few left the potential's cell as it was.", "In our tests the cohesive energies of 22 transition metals missed by 0.4 eV per atom on average, and a compound carries its elements' errors in proportion.", "The states at the Fermi level are averaged over about 0.1 eV.", "A label such as Ni1 counts that element's sites, in the structure's order.", "The formation energy is relative to ferromagnetic fcc Ni, fcc Pd (ferromagnetic in r²SCAN, unlike the real metal; the moments lower that metal by about 10 meV per Pd atom) and fcc Pt.", "Our list of phases has no other structure of this formula, so none was compared.", "r²SCAN can give a metal moments that are too large, or that the real one lacks, and can choose the wrong order."], "structure": {"cell": {"a": 3.615, "c": 7.228}, "sites": [["Ni", "1a", 0, 0, 0], ["Ni", "1b", 0, 0, 0.5], ["Ni", "4i", 0, 0.5, 0.2501], ["Pd", "1c", 0.5, 0.5, 0], ["Pt", "1d", 0.5, 0.5, 0.5]], "relaxed_in": "r²SCAN", "before_relaxation": {"source": "a calculated one from the Alexandria database", "space_group": "P4/mmm", "cell": {"a": 3.653, "c": 7.307}, "sites": [["Ni", "1a", 0, 0, 0], ["Ni", "1b", 0, 0, 0.5], ["Ni", "4i", 0, 0.5, 0.2505], ["Pd", "1c", 0.5, 0.5, 0], ["Pt", "1d", 0.5, 0.5, 0.5]]}}, "values": {"formation_energy_eV_per_atom": -0.028, "energy_above_hull_meV_per_atom": 21, "cohesive_energy_eV_per_atom": 4.74, "band_gap_eV": 0.0, "states_at_fermi_level_per_eV_per_atom": 1.24, "unenhanced_sommerfeld_coefficient_mJ_per_K2_per_mol_of_atoms": 2.93, "density_g_per_cm3": 11.49, "volume_Å3_per_atom": 11.81, "magnetic_order": "ferromagnetic", "kind_of_order_is_decided_in_this_method": true, "net_moment_μB_per_formula_unit": 5.45, "formation_energy_with_spin_orbit_eV_per_atom": -0.026, "band_gap_with_spin_orbit_eV": 0.0, "states_at_fermi_level_with_spin_orbit_per_eV_per_atom": 1.26, "dimensions_of_bonding": 3, "is_polar": false, "nearest_neighbours_Å": {"Ni–Ni": 2.56, "Ni–Pd": 2.56, "Ni–Pt": 2.56}, "neighbours": {"Ni1": "4 Pd at 2.56 Å and 8 Ni at 2.56 Å [cuboctahedron]", "Ni2": "8 Ni at 2.56 Å and 4 Pt at 2.56 Å [cuboctahedron]", "Ni3": "8 Ni at 2.56 Å, 2 Pt at 2.56 Å and 2 Pd at 2.56 Å [cuboctahedron]", "Pd": "12 Ni at 2.56 Å [cuboctahedron]", "Pt": "12 Ni at 2.56 Å [cuboctahedron]"}, "shortest_distances_of_other_pairs_Å": {"Pd–Pt": 3.61, "Pd–Pd": 3.62, "Pt–Pt": 3.62}, "lowest_mixture_of_other_formulas": [{"formula": "Ni3Pt", "space_group": "Pm-3m", "share_of_atoms": 0.5, "formation_energy_eV_per_atom": -0.09, "structure_is_from": "the Materials Project"}, {"formula": "Ni", "share_of_atoms": 0.333}, {"formula": "NiPd3", "space_group": "P4/mmm", "share_of_atoms": 0.167, "formation_energy_eV_per_atom": -0.023, "structure_is_by_analogy": true}], "energy_above_that_mixture_meV_per_atom": 21}, "run_times": {"relaxation_and_ground_state": ["The learned potential PET-OMat, first guess at the structure, which DFT may not use (8 atoms): 8 s on 4 vCPUs (AMD EPYC).", "r²SCAN single point, 15 runs (8 atoms): from 8 s (384 k-points, light settings) to 36 s (384 k-points, spin-polarised, light settings) on 4 vCPUs, summing to 4.5 min.", "r²SCAN relaxation, 3 runs (8 atoms): from 13 s (384 k-points, spin-polarised, 6 steps) to 14 s (968 k-points, 6 steps) on 16 vCPUs (AMD EPYC), summing to 40 s.", "r²SCAN relaxation (8 atoms, 384 k-points, 6 steps): 21 s on 4 vCPUs (Intel Xeon).", "r²SCAN single point with band energies (8 atoms, 968 k-points, bands at 234 k-points, spin-polarised): 19 s on 16 vCPUs (AMD EPYC).", "r²SCAN single point with density of states (8 atoms, 216 k-points, 1,728-point k-mesh for the density of states, spin-polarised): 15 s on 16 vCPUs (AMD EPYC).", "r²SCAN+SOC single point with density of states (8 atoms, 216 k-points, 1,728-point k-mesh for the density of states): 25 s on 16 vCPUs (AMD EPYC).", "Together these used 47 vCPU-minutes."]}}